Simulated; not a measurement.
{"formula": "Y3Ag3SnSe8", "space_group": "R-3m", "property": "plasma frequency and Fermi velocity", "method": {"name": "r²SCAN+rVV10", "program": "The DFT code and BoltzTraP2 26.3.1", "known_error": "In our tests on 28 metals, its plasma frequencies missed the measured ones by 13% in the median and were mostly too high, most of all in the magnets Fe and FeSn, at 1.7 and 2.6 times the measured."}, "notes": ["BoltzTraP2 interpolated the bands from 189 irreducible k-points. The sums over the Fermi surface are at 300 K, without spin–orbit coupling. The plasma frequency is Drude's, unscreened. All electrons are taken to have one mean free path λ, which isn't calculated. Correlations that make electrons heavier are left out.", "The remaining notes are on the crystal's structure and ground state.", "r²SCAN+rVV10 puts Cu's and Ag's filled d levels too high, so such a compound's gap is typically 0.6 to 1.1 eV too narrow, and can close."], "caution": "Some of these results are doubtful; see the notes after them.", "values": {"plasma_frequency_eV": 0.45, "rms_fermi_velocity_1e5_m_per_s": 2.15, "resistivity_times_mean_free_path_1e-16_ohm_m2": 603, "lowest_plasma_frequency_eV": 0.36, "highest_plasma_frequency_eV": 0.48, "resistivity_times_mean_free_path_along_best_axis_1e-16_ohm_m2": 552, "resistivity_times_mean_free_path_along_worst_axis_1e-16_ohm_m2": 737}, "structure": {"cell": {"a": 8.157, "c": 19.502}, "sites": [["Ag", "9d", 0.5, 0, 0.5], ["Y", "9e", 0.5, 0, 0], ["Sn", "3a", 0, 0, 0], ["Se", "6c", 0, 0, 0.2526], ["Se", "18h", 0.1586, 0.8414, 0.0807]], "relaxed_in": "r²SCAN+rVV10", "starting_structure": "a calculated one from the Alexandria database"}, "ground_state": {"method": "r²SCAN+rVV10", "program": "dft", "energy_above_hull_meV_per_atom": 52, "magnetic_order": "none"}, "notes_on_the_results": {"notes": ["The plasma frequency is 0.48 eV in the ab plane and 0.36 along c, with a root mean square of 0.45. On their own k-mesh, these sums have 0.041 states per eV and atom at the Fermi level.", "The resistivity times λ is 552 × 10⁻¹⁶ Ω m² in the ab plane and 737 along c, with a harmonic mean of 603.", "In this method it has few carriers, whose number rests on a slight overlap of the bands, so these figures are only rough."]}, "run_times": {"this_property": ["r²SCAN+rVV10 single point with band energies, 5 runs (15 atoms, 5×5×5 k-mesh): from 11 s (bands at 32 k-points) to 35 s (bands at 320 k-points) on 16 vCPUs (AMD EPYC), summing to 1.9 min.", "BoltzTraP2, band interpolation and Boltzmann transport, 3 runs (15 atoms, 5 bands): from 2 s (32 irreducible k-points) to 2 s (189 irreducible k-points) on 4 vCPUs (AMD EPYC), summing to 6 s.", "Together these used 30 vCPU-minutes."]}}